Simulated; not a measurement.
{"formula": "Y2AgIn2", "space_group": "C2/m", "property": "electric field gradients and quadrupole couplings", "method": {"name": "r²SCAN", "program": "dft", "known_error": "In our tests on 74 crystals, 83 quadrupole couplings of various elements lay typically 10% from the measured ones, and within 25% four times in five, though small ones can be far off."}, "notes": ["The gradients are for atoms at rest. Vzz is the tensor's principal value of largest size. A coupling is the size of eQVzz/h, for the isotope's tabulated quadrupole moment Q (Stone, IAEA, INDC(NDS)-0833, 2021). A site's number counts its element's sites in the structure's order.", "Spin–orbit coupling is left out, which can move the gradients at and beside In. In our tests it moved some heavy elements' by next to nothing, and Bi's in Bi₂Se₃ by over half."], "caution": "Some of these results are doubtful; see the notes after them.", "structure": {"cell": {"a": 11.152, "b": 4.663, "c": 10.969, "beta": 116.33}, "sites": [["Y", "4i", 0.0162, 0, 0.3336], ["Y", "4i", 0.1771, 0, 0.1033], ["Ag", "4i", 0.2797, 0, 0.6609], ["In", "4i", 0.3564, 0, 0.431], ["In", "4i", 0.4669, 0, 0.1158]], "relaxed_in": "r²SCAN", "starting_structure": "a calculated one from the Alexandria database"}, "values": {"sites": {"Y1": {"Vzz_1e21_V_per_m2": 3.73, "asymmetry": 0.39}, "Y2": {"Vzz_1e21_V_per_m2": 3.69, "asymmetry": 0.31}, "Ag": {"Vzz_1e21_V_per_m2": 6.87, "asymmetry": 0.04}, "In1": {"Vzz_1e21_V_per_m2": 10.3, "asymmetry": 0.42, "Vzz_axis": "at 79° to its shortest bond (to Ag)", "isotope": "115In", "quadrupole_coupling_size_MHz": 192, "highest_NQR_line_MHz": 31.5}, "In2": {"Vzz_1e21_V_per_m2": 7.44, "asymmetry": 0.47, "Vzz_axis": "along c", "isotope": "115In", "quadrupole_coupling_size_MHz": 139, "highest_NQR_line_MHz": 22.7}}}, "ground_state": {"method": "r²SCAN", "program": "dft", "energy_above_hull_meV_per_atom": 22, "magnetic_order": "none"}, "notes_on_the_results": {"notes": ["By Löwdin's projections, In1's p orbital along the axis of Vzz holds 0.81 electrons, and the two across it 0.94 each on average; In2's p orbital along the axis of Vzz holds 0.78 electrons, and the two across it 0.99 each on average. These counts move charge from anions to cations, so they compare only between sites with like neighbours, and to about 0.03 electron. In our tests such counts followed large changes of a gradient, but not always those of about 10%.", "At Y1, Y2 and Ag, a coarser mesh of k-points may change the gradient by up to a quarter, or by 0.04 × 10²¹ V/m² where it is small."]}, "run_times": {"this_property": ["r²SCAN single point with electric field gradients, 2 runs (10 atoms): 37 s (882 k-points) and 52 s (1,701 k-points) on 16 vCPUs (Intel Xeon).", "r²SCAN single point (10 atoms, 450 k-points): 21 s on 16 vCPUs (Intel Xeon).", "Together these used 29 vCPU-minutes."]}}